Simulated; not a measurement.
{"formula": "SrMoSiO5", "space_group": "C2/c", "property": "Bader charges", "method": {"name": "r²SCAN+U (U = 2.7 eV on Mo), with Bader's analysis of the density", "program": "our DFT code", "known_error": "In our tests on over 100 crystals, our DFT code's and VASP's mean charges of an element differed by 0.01 e in the median, and by about 0.3 e at most, in perchlorates, where our DFT code's match a calculation with all the electrons."}, "notes": ["Sites are numbered by element in the order of the structure's list, and are given only where an element's atoms differ by 0.05 e or more.", "A Bader charge is not an oxidation state: in a salt it's usually smaller, and in an alloy it also counts how the atoms share the space.", "Our own script averages the atoms' charges, and gives any maximum of the density on a bond between two like atoms of a non-metal or metalloid to those atoms.", "The remaining notes are on the crystal's structure and ground state.", "The gap in r²SCAN+U may be too narrow, but a U on Mo or W can also open a gap in a crystal that is really a metal.", "r²SCAN+U can choose the wrong magnetic order, or give one to a crystal that really has none."], "values": {"mean_charges_e": {"Sr": 1.66, "Mo": 2.4, "Si": 3.31, "O": -1.47}, "charges_of_unlike_sites_e": {"O1": -1.18, "O2": -1.55, "O3": -1.54}, "mean_basin_volumes_Å3": {"Sr": 16.5, "Mo": 10.7, "Si": 2.9, "O": 14.5}}, "structure": {"cell": {"a": 6.795, "b": 9.088, "c": 7.295, "beta": 114.25}, "sites": [["Sr", "4e", 0, 0.3338, 0.25], ["Mo", "4a", 0, 0, 0], ["Si", "4e", 0, 0.6852, 0.25], ["O", "4e", 0, 0.0629, 0.25], ["O", "8f", 0.0975, 0.2145, 0.6197], ["O", "8f", 0.1838, 0.4258, 0.9045]], "relaxed_in": "r²SCAN+U (U = 2.7 eV on Mo)", "starting_structure": "a calculated one from the Alexandria database"}, "ground_state": {"method": "r²SCAN+U", "program": "our DFT code", "energy_above_hull_meV_per_atom": 2, "magnetic_order": "antiferromagnetic"}, "run_times": {"this_property": ["Our DFT code, r²SCAN+U single point with Bader charges (32 atoms, 96 k-points, spin-polarised): 43 s on 16 vCPUs (AMD EPYC)."]}}